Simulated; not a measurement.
{"formula": "MgSn2Te4", "space_group": "C2/m", "property": "effective masses", "method": {"name": "r²SCAN+rVV10 without spin–orbit coupling or phonons, as the bare bands' conductivity masses, averaged over each edge's carriers at 300 K", "program": "The DFT code and BoltzTraP2 26.3.1", "known_error": "Our tests don't cover masses that fail their checks, or that are from a gap under 0.1 eV."}, "caution": "Some of these results are doubtful; see the notes after them.", "structure": {"cell": {"a": 14.87, "b": 4.421, "c": 7.045, "beta": 110.71}, "sites": [["Mg", "2a", 0, 0, 0], ["Sn", "4i", 0.2813, 0, 0.3025], ["Te", "4i", 0.0857, 0, 0.4536], ["Te", "4i", 0.3677, 0, 0.998]], "relaxed_in": "r²SCAN+rVV10", "starting_structure": "a calculated one from the Alexandria database"}, "values": {"electron_mass_mₑ": null, "hole_mass_mₑ": null}, "ground_state": {"method": "r²SCAN+rVV10", "program": "dft", "energy_above_hull_meV_per_atom": 49, "magnetic_order": "none"}, "notes_on_the_results": {"notes": ["Carrier masses, by BoltzTraP2 on the DFT code's bands in r²SCAN+rVV10 without spin–orbit coupling, whose gap is 0.10 eV. They are averaged over the carriers in all of a band edge's valleys at 300 K, with one relaxation time. Below, k is in the reciprocal axes of the conventional cell. The figures in these notes are only a guide, and aren't given as values.", "Electrons, whose edge lies at a point near k = (0.99, 0.41, −0.5): 0.11 mₑ at 9° from [10−1], 0.26 at 30° from the normal to the ab plane and 0.36 along b, with a harmonic mean of 0.20. Their density-of-states mass, with all bands and valleys, is 0.33 mₑ. At the edge's own wavevector, the next band lies 1.82 eV higher. Among the states within 0.1 eV of the edge, that vertical distance falls to about 1.56 eV.", "Holes, whose edge lies at a point near k = (0.03, 0.04, 0.35): 0.075 mₑ at 7° from a, 0.82 along b and 0.84 at 7° from the normal to the ab plane, with a harmonic mean of 0.19. Their density-of-states mass, with all bands and valleys, is 0.69 mₑ. At the edge's own wavevector, the next band lies 1.01 eV lower. Among the states within 0.1 eV of the edge, that vertical distance falls to about 0.32 eV.", "The interpolation failed our checks on a uniform k-mesh of 270 points, so these masses are from one of 2,000, with any finer points near the band edges.", "With a gap under 0.1 eV the masses are unsure, since a slight error in the levels could close it, or change a light mass greatly.", "These masses aren't settled, since they fail our usual checks: an interpolated band edge lies 17 meV from the calculated one.", "The remaining notes are on the crystal's structure and ground state.", "In r²SCAN+rVV10, a gap as narrow as this crystal's is often half the real one, or less."]}, "run_times": {"this_property": ["r²SCAN+rVV10 single point with band energies, 19 runs (7 atoms, 120 k-points): from 6 s (bands at 80 k-points) to 58 s (bands at 2,160 k-points) on 16 vCPUs (AMD EPYC), summing to 7.8 min.", "r²SCAN+rVV10 single point with band energies, 3 runs (7 atoms, 120 k-points, bands at 2 k-points): 8 to 9 s each on 4 vCPUs (AMD EPYC), summing to 25 s.", "BoltzTraP2, band interpolation and Boltzmann transport (7 atoms, 3 bands, 611 irreducible k-points): 5 s on 4 vCPUs (AMD EPYC).", "BoltzTraP2, band interpolation and Boltzmann transport, 2 runs (7 atoms, 3 bands): 25 s (1,695 irreducible k-points) and 3.0 min (4,807 irreducible k-points) on 32 vCPUs (AMD EPYC).", "Together these used 3.9 vCPU-hours."]}}